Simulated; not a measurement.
{"formula": "CaLaC4", "space_group": "C2/m", "property": "relaxed structure and formation energy", "method": {"name": "r²SCAN", "program": "dft", "known_error": "On alloys and other crystals with few anions or none in our tests, it missed measured formation enthalpies by 0.05 eV per atom and volumes by 1.5% on average. Its competing phases and elements may have used any of our builds. Put on one zero, their energies agreed within 0.13 meV per atom in nine of ten, but about one magnetic run in fifty ended in another state."}, "notes": ["A learned potential took the relaxation's first steps, and DFT finished it. No distortion of lower symmetry was looked for, except any that an order of spins or orbitals brings, so the crystal may be unstable against one.", "The hull is built from a list of measured and predicted phases of these elements, in the same method. Most of those were relaxed by a learned potential and then loosely by DFT, which in a few left the potential's cell as it was.", "The states at the Fermi level are averaged over about 0.1 eV.", "A label such as C1 counts that element's sites, in the structure's order.", "Our list of phases has no other structure of this formula, so none was compared."], "structure": {"cell": {"a": 7.573, "b": 3.92, "c": 7.541, "beta": 117.96}, "sites": [["Ca", "2a", 0, 0, 0], ["La", "2d", 0, 0.5, 0.5], ["C", "4i", 0.1971, 0, 0.8041], ["C", "4i", 0.2963, 0, 0.7069]], "relaxed_in": "r²SCAN", "before_relaxation": {"source": "a calculated one, made by putting other elements into a structure from the Materials Project or the Crystallography Open Database and relaxing it with the learned potential PET-OMat", "space_group": "C2/m", "cell": {"a": 7.627, "b": 3.926, "c": 7.521, "beta": 117.38}, "sites": [["Ca", "2a", 0, 0, 0], ["La", "2d", 0, 0.5, 0.5], ["C", "4i", 0.1957, 0, 0.803], ["C", "4i", 0.2974, 0, 0.7067]]}}, "values": {"formation_energy_eV_per_atom": -0.213, "energy_above_hull_meV_per_atom": 70, "cohesive_energy_eV_per_atom": 6.29, "band_gap_eV": 0.0, "states_at_fermi_level_per_eV_per_atom": 0.18, "unenhanced_sommerfeld_coefficient_mJ_per_K2_per_mol_of_atoms": 0.42, "density_g_per_cm3": 3.81, "volume_Å3_per_atom": 16.48, "magnetic_order": "none", "dimensions_of_bonding": 3, "is_polar": false, "nearest_neighbours_Å": {"C–C": 1.27, "Ca–C": 2.54, "La–C": 2.66}, "neighbours": {"Ca": "10 C (2 at 2.54, 4 at 2.81 and 4 at 2.85 Å)", "La": "10 C (2 at 2.66, 4 at 2.83 and 4 at 2.85 Å)", "C1": "1 C at 1.27 Å, 3 Ca (1 at 2.54 and 2 at 2.85 Å) and 2 La at 2.85 Å", "C2": "1 C at 1.27 Å, 3 La (1 at 2.66 and 2 at 2.83 Å) and 2 Ca at 2.81 Å"}, "shortest_distances_of_other_pairs_Å": {"Ca–La": 3.89, "Ca–Ca": 3.92, "La–La": 3.92}, "lowest_mixture_of_other_formulas": [{"formula": "Ca2C3", "space_group": "C2/m", "share_of_atoms": 0.417, "formation_energy_eV_per_atom": -0.28, "structure_is_from": "our own calculations"}, {"formula": "LaC2", "space_group": "I4/mmm", "share_of_atoms": 0.375, "formation_energy_eV_per_atom": -0.322, "structure_is_from": "the Materials Project"}, {"formula": "LaC4", "space_group": "C2/m", "share_of_atoms": 0.208, "formation_energy_eV_per_atom": -0.221, "structure_is_from": "our own calculations"}], "energy_above_that_mixture_meV_per_atom": 70}, "notes_on_the_results": {"notes": ["Through its 10 C, Ca shares faces with 2 Ca and 2 La, and edges with 4 Ca and 8 La. Through its 10 C, La shares faces with 2 Ca and 2 La, and edges with 8 Ca and 4 La.", "The formation energy is relative to fcc Ca, double hcp La and graphite.", "No moments survive from a start with parallel spins."]}, "run_times": {"relaxation_and_ground_state": ["r²SCAN single point, 4 runs (6 atoms): from 7 s (108 k-points, spin-polarised) to 16 s (1,029 k-points) on 4 vCPUs (AMD EPYC), summing to 44 s.", "r²SCAN relaxation (6 atoms, 400 k-points, 6 steps): 7 s on 16 vCPUs (AMD EPYC).", "r²SCAN single point with band energies (6 atoms, 480 k-points, bands at 636 k-points): 9 s on 16 vCPUs (AMD EPYC).", "Together these used 7.2 vCPU-minutes."]}}